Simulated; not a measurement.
{"material": "amorphous Si₉₀Y₁₀ oxynitride with 63% N", "nominal_atomic_percent": {"N": 37.63, "O": 22.1, "Si": 36.25, "Y": 4.03}, "how_its_cells_were_made": "The learned potential PET-MAD-S 1.6 cooled 6 melts of about 101 atoms (starting temperature 3500 to 4200 K) at 77 to 93 K/ps, with its pressure corrected to DFT's, to 45% of their starting temperature, and then to 300 K in a few ps. VASP, in r²SCAN+rVV10 without spin, then relaxed each glass's atoms and volume at 0 K. Springs kept the hot anions from pairing. So fast a quench leaves more disorder than a real glass has, and the composition may really crystallise or unmix.", "cell": "Number 2 of 6. One cell's values scatter about the glass's.", "atoms_in_the_cell": {"N": 38, "O": 21, "Si": 36, "Y": 4}, "structure": {"method": "A learned potential's quench, last relaxed in r²SCAN+rVV10 by our DFT code.", "cubic_cell_side_angstrom": 10.748, "positions_angstrom": {"N": [[2.33, 1.14, 5.73], [2.15, 4.76, 0.18], [0.14, 6.76, 10.73], [0.54, 2.15, 8.06], [7.95, 7.06, 10.57], [7.41, 8.65, 8.15], [2.29, 5.85, 3.15], [8.06, 4.21, 5.12], [9.99, 8.99, 10.2], [6.3, 5.98, 8.86], [3.37, 0.8, 3.25], [2.25, 3.0, 3.22], [2.29, 4.38, 8.04], [6.36, 2.55, 2.62], [7.49, 10.21, 6.02], [5.1, 9.76, 4.07], [4.42, 4.78, 1.77], [8.66, 1.5, 0.76], [0.64, 7.38, 8.0], [8.55, 0.86, 3.6], [10.7, 4.4, 3.97], [2.7, 6.61, 6.02], [1.55, 9.02, 5.74], [4.65, 7.04, 3.85], [6.54, 0.33, 10.0], [8.84, 1.91, 6.43], [8.92, 7.77, 2.01], [9.39, 6.78, 4.96], [10.64, 4.69, 9.15], [1.71, 8.95, 10.55], [4.34, 9.37, 10.15], [10.53, 10.48, 1.81], [4.72, 4.04, 9.53], [4.96, 10.28, 7.45], [6.58, 6.2, 2.0], [10.46, 4.82, 6.69], [6.56, 2.16, 5.32], [0.61, 0.79, 10.48]], "O": [[0.53, 0.46, 4.25], [3.41, 7.01, 0.68], [2.52, 0.16, 8.59], [8.59, 3.44, 2.56], [9.04, 0.86, 8.87], [6.4, 8.9, 1.13], [8.87, 6.65, 8.04], [2.37, 4.2, 5.43], [2.61, 2.42, 9.91], [10.31, 4.66, 1.17], [4.64, 4.8, 6.84], [3.03, 8.41, 8.07], [0.1, 2.37, 2.07], [9.62, 9.21, 4.2], [10.56, 10.66, 6.84], [5.01, 0.24, 1.46], [5.61, 4.61, 4.14], [5.81, 8.1, 6.09], [7.23, 8.05, 3.86], [6.86, 3.62, 7.72], [3.28, 9.14, 1.99]], "Si": [[9.59, 5.1, 5.16], [3.05, 3.99, 9.58], [5.6, 4.65, 8.17], [4.22, 10.24, 2.75], [3.01, 5.62, 1.43], [6.74, 3.46, 4.1], [0.48, 5.13, 10.69], [0.41, 9.92, 0.31], [0.64, 3.84, 7.84], [2.13, 1.54, 4.07], [7.47, 7.16, 8.88], [10.3, 5.95, 8.0], [3.05, 5.01, 6.65], [8.85, 7.79, 3.73], [3.08, 6.77, 4.36], [1.62, 1.34, 9.21], [6.37, 9.37, 7.06], [7.28, 7.56, 1.39], [7.86, 0.9, 5.28], [0.62, 7.98, 9.64], [5.32, 5.68, 2.94], [5.74, 8.28, 4.49], [1.69, 4.38, 3.96], [9.47, 7.61, 0.4], [5.68, 10.08, 0.23], [9.95, 10.58, 3.4], [3.23, 8.6, 0.46], [3.79, 9.79, 8.54], [8.04, 0.77, 10.1], [1.2, 10.63, 5.79], [1.99, 7.93, 6.91], [10.16, 3.78, 2.5], [9.9, 1.27, 7.54], [7.63, 3.13, 6.39], [7.91, 1.93, 2.33], [10.37, 1.28, 1.02]], "Y": [[4.12, 2.44, 1.89], [9.2, 8.63, 6.63], [4.6, 0.67, 5.56], [6.32, 4.98, 0.17]]}}, "density": {"method": "The volume that VASP's r²SCAN+rVV10 gave after the learned potential's quench.", "known_error": "It was 4% from the measured density (root mean square) in 45 oxide glasses and dense films.", "g_per_cm3": 2.99}, "thermal_conductivity": {"method": "Calculated by the harmonic theory of Allen and Feldman, in r²SCAN+rVV10 without spin, by our plane-wave PAW DFT code. That relaxed the cell's atoms again at its volume, to 0.003 eV/Å, and found its force constants by perturbation theory, at 500 eV and Γ. They were interpolated to 4×4×4 wavevectors, with the long-ranged forces of the Born charges. A mode's diffusivity sums its couplings to the others by the heat flux, and we gave that sum's delta function a Gaussian's standard deviation of 1.7 meV, which is four spacings of the lower half of the modes. The modes have Bose–Einstein statistics, and the structure is frozen at every temperature. Anharmonicity, the long free paths of sound waves, any electrons' heat and a film's interfaces are left out.", "known_error": "It usually reads low, and it failed its check on films. For about 55 bulk oxide glasses at room temperature, it gave a median 0.8 of the measured value, and 0.65 to 1.1 for eight in ten. About a quarter of those were measured as diffusivities, which we multiplied by our own heat capacities. For 19 oxide and nitride films the median was 0.8 too, but that range was 0.5 to 1.6, and it predicted the changes between one laboratory's films no better than assuming none. In–Zn and In–Ga–Zn oxides read 0.45 to 0.75, and no oxide of Hf or Zr could be checked. Other temperatures are nearly unchecked, and the cold values can be much lower still, as Si₃N₄'s was at 100 K.", "at_300_k_w_per_m_k": 1.13, "along_x_y_and_z_at_300_k_w_per_m_k": [1.09, 1.12, 1.17], "by_temperature_w_per_m_k": {"100 K": 0.457, "150 K": 0.704, "200 K": 0.889, "250 K": 1.02, "300 K": 1.13, "400 K": 1.26, "500 K": 1.35, "600 K": 1.4}}, "dielectric_response": {"method": "Perturbation theory in r²SCAN+rVV10 by our DFT code, on a shifted 2×2×2 mesh, with the ions' part from the harmonic modes at Γ. One soft mode can dominate that part in a cell.", "known_error": "These weren't themselves checked against measurements. In 356 oxide cells both constants were a median 2% above those of a method in VASP, whose static constant erred by about 25% against measured oxides. That one was 1.6 to 1.8 times too high for five of nine films with much La or Zr, and only 0.4 to 0.6 of the four highest measured constants, those of Nb₂O₅, SrTa₂O₆, LaLuO₃ and a bismuth borate.", "electronic_dielectric_constant": 3.51, "static_dielectric_constant": 7.74, "mean_born_charges_e": {"N": -2.31, "O": -2.02, "Si": 3.23, "Y": 3.44}}, "run_times": ["r²SCAN+rVV10 relaxation, perturbation theory with a field and Allen–Feldman sums in our DFT code (99 atoms): 397 s on 16 vCPUs (AMD EPYC)."]}